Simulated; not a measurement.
{"formula": "CeUCl6", "space_group": "P-6", "property": "orbital make-up of the electronic states", "method": {"name": "r²SCAN+U (U = 1 eV on Ce and 1 eV on uranium), with Löwdin's projections of the states", "program": "dft", "known_error": "We haven't tested it with a U on an f shell, and without a U another choice of orbitals often changes a share by 10 to 60% of itself, and typically moves a centre by 0.1 eV, or by 0.3 for an early metal's d and 0.7 for a metal's p."}, "notes": ["The DFT code projects the states on free atoms' orbitals, made orthogonal by Löwdin's method, and our own script averages over energy, so counts and shares are approximate.", "A shell's centre is the mean energy of the middle 80% of its filled states, over all its element's atoms, and its marks are the means around their 10% and 90% points. Its count includes its share of the bonds, so a formally empty shell has one too.", "The U lowers the filled states of the shell that it acts on and raises the empty ones, so these figures depend on its size.", "In reality the 5f states of U are much changed by spin–orbit coupling and by correlation, which are left out, so their figures are only a rough guide.", "The shares of the highest filled and the lowest empty state are means over any states that are degenerate with them. Those within 0.3 eV can differ, since a flatter band nearby can outweigh that state.", "Most metals' empty p shells aren't projected on, so their neighbours' counts and shares take in part of that weight.", "The d shells of Ce and U are wide enough to take in part of the neighbours' states, so their weight in the filled states can be too high.", "These states are calculated without spin–orbit coupling, which would split Ce 4f.", "The remaining notes are on the crystal's structure and ground state.", "The ground state's moments on uranium are the spins alone, without the orbital moments that spin–orbit coupling brings. The real moments on uranium, and their order, may be quite different, or they may vanish.", "In our tests on UO₂, CeO₂ and CeF₃, the gap in r²SCAN+U was about 1 to 3 eV too narrow (against the measured gaps in Chen and Kaltsoyannis, J. Phys. Chem. C 126, 11426, 2022; Lukens et al., Chemical Science, 2023; and Itoh et al., Journal of Luminescence, 2009).", "With spin–orbit coupling a gap in r²SCAN+U is usually too narrow, so it needn't be nearer the real one than the gap without.", "r²SCAN+U can choose the wrong magnetic order, or give one to a crystal that really has none."], "caution": "The crystal's structure or ground state is in some doubt; see the notes after the results.", "values": {"filled_shells": {"Ce 5d": {"electrons_per_atom": 1.5, "centre_eV": null, "lower_mark_eV": null, "upper_mark_eV": -3.4}, "Ce 4f": {"electrons_per_atom": 1.2, "centre_eV": -1.36, "lower_mark_eV": -3.3, "upper_mark_eV": -1.2}, "U 6d": {"electrons_per_atom": 1.6, "centre_eV": null, "lower_mark_eV": null, "upper_mark_eV": -3.5}, "U 5f": {"electrons_per_atom": 3.2, "centre_eV": -0.13, "lower_mark_eV": -2.0, "upper_mark_eV": 0.0}, "Cl 3p": {"electrons_per_atom": 5.4, "centre_eV": -4.02, "lower_mark_eV": -5.4, "upper_mark_eV": -2.9}}, "shares_within_0.3_eV_of_the_valence_band_top_percent": {"U 5f": 95, "Cl 3p": 3, "U 6d": 1}, "shares_within_0.3_eV_of_the_conduction_band_bottom_percent": {"Ce 4f": 98, "Cl 3p": 1, "Ce 5d": 1}, "shares_of_the_highest_filled_state_percent": {"U 5f": 96, "Cl 3p": 4}, "shares_of_the_lowest_empty_state_percent": {"Ce 4f": 99, "Cl 3p": 1}}, "structure": {"cell": {"a": 7.52, "c": 4.321}, "sites": [["Ce", "1a", 0, 0, 0], ["U", "1d", "1/3", "2/3", 0.5], ["Cl", "3j", 0.056, 0.4197, 0], ["Cl", "3k", 0.2763, 0.2472, 0.5]], "relaxed_in": "r²SCAN+U (U = 1 eV on Ce and 1 eV on uranium)", "starting_structure": "a calculated one from the Open Quantum Materials Database"}, "ground_state": {"method": "r²SCAN+U", "program": "dft", "energy_above_hull_meV_per_atom": 0, "magnetic_order": "antiferromagnetic"}, "notes_on_the_results": {"notes": ["Part of Ce 5d lies far down, among the s bands, which pull its lower mark down to −16.0 eV, and can pull its centre too, which comes out at −5.93 eV, so neither is given as a value.", "Part of U 6d lies far down, among the s bands, which pull its lower mark down to −16.0 eV, and can pull its centre too, which comes out at −6.54 eV, so neither is given as a value.", "Energies are from the valence-band top, and states are counted down to −12 eV, or −17 for Ce 5d, U 6d and Cl 3p. A shell may have gaps between its marks, so its centre is a mean and needn't be a level. Weight in a distant band can pull a mark far out, and the centre too.", "The remaining notes are on the crystal's structure and ground state.", "An order of the f orbitals strains the crystal by up to 0.4% and shifts atoms by up to 0.02 Å, which is averaged out in the structure that is given.", "The electrons with a U may settle in several states, and this is the lowest that a search found in this cell."]}, "run_times": {"this_property": ["r²SCAN+U single point with density of states (16 atoms, 84 k-points, 520-point k-mesh for the density of states, spin-polarised): 12 min on 16 vCPUs (Intel Xeon)."]}}